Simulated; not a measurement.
{"material": "I4/mmm Hf₃Te₂(001) on P-6m2 NbN(10-10)", "family": "joints between two conductors", "design": {"substrate": "NbN P-6m2", "film": "Hf3Te2", "fit": 1}, "method": "One abrupt interface between two stoichiometric slabs in vacuum, at 0 K, with the film strained to the substrate. Indices are on the axes of each space group's standard setting. Each crystal was relaxed beforehand in r²SCAN+rVV10 in VASP. The learned potential PET-MAD ranked its faces and endings, and with D3 chose the arrangement, and but for magnetic metals and some other magnets set the film's thinning and inner displacements and each slab's far face, which DFT holds as they are. r²SCAN+rVV10 in our DFT code (PAW, 480 eV, dipole correction) relaxed up to 6 Å on each side of the interface, and the same atoms of each slab alone, for up to three pairs of endings. The values are those of the pair with the highest work of separation less the cost of its two cuts, which is the potential's less what the bare slabs gain in DFT.", "check_against_measurements": {"summary": "The works were compared with published values for 30 pairs. The 6 pairs of solid elements, whose values rest on estimated surface energies, were 0.27 J/m² off (root mean square), but the 24 of a metal on a carbide, nitride or boride, mostly measured as liquid drops and then raised by 28% (the median by which the solid metals' calculated surface energies exceed their liquids' measured surface tensions), were 1.3 J/m² too high on average, and their differences hardly beat predicting none (1.15 against 1.26 J/m²). The work functions of 41 faces, nearly all of elements, were 0.31 eV off, and 0.11 eV too low on average. Works between other compounds, and the distance, are unchecked. About a fifth of the library was added after this comparison: most of its magnets, ordered alloys and semimetals, every crystal of over 24 atoms, and those with Pr, Nd or a noble gas.", "properties": {"work of separation": {"bar": "missed, with an error in a change of 1.18 J/m², against a bar of 0.45 and 1.44 for predicting no change", "least_change_taken_as_resolved": "1.45 J/m²"}, "contact potential": {"bar": "missed, with an error in a change of 0.41 eV, against a bar of 0.30 and 0.82 for predicting no change", "least_change_taken_as_resolved": "0.45 eV"}}}, "warnings": ["Nothing tests how far the two crystals would react in time, or whether this interface could be grown. Other faces, endings or oxygen contents can give very different values."], "substrate": {"formula": "NbN", "space_group": "P-6m2", "lattice_lengths_A": [2.948, 2.948, 2.873], "face": "(10-10)", "cells_in_the_ending": 1, "outer_planes_before_relaxing": "N, Nb at 0.9 Å, N at 2.6 Å", "on_the_relaxed_bare_face": "each element's outermost atom lies at a depth of 0.0 Å for N and 0.6 Å for Nb", "bare_work_function_eV": 5.53}, "film": {"formula": "Hf3Te2", "space_group": "I4/mmm", "lattice_lengths_A": [3.68, 3.68, 18.276], "face": "(001)", "cells_in_the_ending": 1, "outer_planes_before_relaxing": "Te, Hf at 1.3 Å", "on_the_relaxed_bare_face": "each element's outermost atom lies at a depth of 0.0 Å for Te and 1.3 Å for Hf", "note": "The lattice lengths are the unstrained crystal's, and the bare levels the strained film's.", "bare_work_function_eV": 4.09}, "fit": "5 cells of Hf₃Te₂(001) on 8 of NbN(10-10), with [120] along [1-213], in 67.8 Å² and 130 atoms; the film is strained by +1.3% and −1.3% in the plane and +0.2% along its normal", "values": {"work_of_separation_J_per_m2": 0.51, "shortest_distance_across_A": 3.11, "contact_potential_eV": -1.44}, "standard_errors": {}, "definitions": {"work_of_separation_J_per_m2": "The energy to part the interface into two relaxed slabs, with the film still strained.", "shortest_distance_across_A": "The shortest distance between an atom of the substrate and one of the film.", "contact_potential_eV": "The film's work function less the substrate's, on the bare faces that join."}, "search": ["the learned potential PET-MAD, with D3's dispersion, relaxed 32 placings, and has a work of separation of 0.53 J/m² for this one", "NbN ends, before relaxing and in one cell of its face, in N, Nb at 0.9 Å, N at 2.6 Å", "Hf₃Te₂ ends, before relaxing and in one cell of its face, in Te, Hf at 1.3 Å"], "other_endings": [], "bonding": "shortest distance across 3.11 Å (Te–N, the film's atom first); contacts within 1.17 times their covalent radii and 0.7 Å of both atoms' shortest: none", "structure": {"cell_A": [[5.746, 5.896, 0.0], [-5.746, 5.896, 0.0], [0.0, 0.0, 43.2]], "symbols": "Nb N Nb N Nb N Nb N Nb N Nb N Nb N Nb N Nb N Nb N Nb N Nb N Nb N Nb N Nb N Nb N Nb N Nb N Nb N Nb N Nb N Nb N Nb N Nb N Nb N Nb N Nb N Nb N Nb N Nb N Nb N Nb N Nb N Nb N Nb N Nb N Nb N Nb N Nb N Nb N Te Hf Hf Hf Te Te Hf Hf Hf Te Te Hf Hf Hf Te Te Hf Hf Hf Te Te Hf Hf Hf Te Te Hf Hf Hf Te Te Hf Hf Hf Te Te Hf Hf Hf Te Te Hf Hf Hf Te Te Hf Hf Hf Te", "substrate_atoms": 80, "positions_from_the_learned_potential_A": [[-2.87, 5.89, 7.12], [-1.44, 4.42, 7.96], [-2.87, 4.42, 9.64], [-1.44, 2.95, 10.5], [-2.87, 5.9, 12.21], [-1.44, 4.42, 13.06], [-2.87, 4.42, 14.77], [-1.44, 2.95, 15.61], [2.87, 8.84, 17.37], [-1.43, 4.41, 18.0], [-2.87, 8.84, 7.12], [-1.44, 7.37, 7.96], [-2.87, 7.37, 9.64], [-1.44, 5.9, 10.5], [-2.87, 8.84, 12.21], [-1.44, 7.37, 13.06], [-2.87, 7.37, 14.77], [-1.44, 5.9, 15.62], [-2.88, 5.89, 17.38], [-1.44, 7.37, 17.99], [-0.0, 2.95, 7.12], [-4.31, 7.37, 7.96], [-0.0, 1.47, 9.64], [-4.31, 5.9, 10.5], [0.0, 2.95, 12.21], [1.44, 1.47, 13.06], [0.0, 1.47, 14.77], [-4.31, 5.89, 15.63], [0.0, 0.0, 17.38], [1.44, 1.48, 18.0], [-0.0, 5.89, 7.12], [1.43, 4.42, 7.96], [-0.0, 4.42, 9.64], [1.43, 2.95, 10.5], [-0.0, 5.9, 12.21], [1.44, 4.42, 13.06], [0.0, 4.42, 14.76], [1.44, 2.95, 15.61], [-0.0, 2.95, 17.36], [1.43, 4.42, 17.95], [-0.0, 8.84, 7.12], [1.43, 7.37, 7.96], [-0.0, 7.37, 9.64], [1.43, 5.9, 10.5], [-0.0, 8.84, 12.21], [1.44, 7.37, 13.06], [0.0, 7.37, 14.77], [1.43, 5.9, 15.61], [-0.0, 5.9, 17.36], [1.43, 7.36, 17.99], [-0.0, 11.79, 7.12], [1.43, 10.31, 7.96], [-0.0, 10.32, 9.64], [1.43, 8.84, 10.5], [0.0, 11.79, 12.21], [-4.31, 4.42, 13.06], [0.0, 10.32, 14.77], [1.43, 8.85, 15.62], [0.0, 8.85, 17.38], [-4.31, 4.42, 18.03], [2.87, 5.89, 7.12], [-1.44, 10.31, 7.96], [2.87, 4.42, 9.64], [-1.44, 8.84, 10.5], [2.87, 5.9, 12.21], [4.31, 4.42, 13.06], [2.88, 4.42, 14.76], [-1.44, 8.85, 15.62], [-2.87, 8.84, 17.36], [4.29, 4.43, 18.0], [2.87, 8.84, 7.12], [4.31, 7.37, 7.96], [2.87, 7.37, 9.64], [4.31, 5.9, 10.5], [2.87, 8.84, 12.21], [-1.44, 1.47, 13.06], [2.87, 7.37, 14.77], [4.31, 5.9, 15.62], [2.88, 5.9, 17.36], [4.31, 7.37, 17.99], [0.3, 6.72, 36.08], [-0.85, 9.07, 34.76], [0.3, 6.72, 33.08], [-0.85, 9.08, 31.38], [0.3, 6.72, 30.07], [-0.85, 9.08, 26.97], [0.3, 6.72, 25.65], [-0.85, 9.07, 23.96], [0.3, 6.71, 22.26], [1.45, 4.35, 20.94], [3.75, 5.54, 36.08], [2.6, 7.9, 34.76], [3.75, 5.54, 33.08], [2.6, 7.9, 31.38], [3.74, 5.54, 30.07], [2.59, 7.9, 26.97], [3.74, 5.54, 25.65], [2.6, 7.9, 23.96], [3.73, 5.53, 22.26], [-0.84, 9.05, 20.95], [-0.85, 3.18, 36.08], [-2.0, 5.54, 34.76], [-0.85, 3.18, 33.08], [-2.0, 5.54, 31.38], [-0.85, 3.18, 30.07], [-2.0, 5.54, 26.97], [-0.85, 3.18, 25.65], [-2.0, 5.54, 23.96], [-0.85, 3.18, 22.25], [0.28, 0.8, 20.94], [-3.15, 7.89, 36.08], [1.45, 4.36, 34.76], [-3.15, 7.9, 33.08], [1.45, 4.36, 31.38], [-3.15, 7.9, 30.07], [1.45, 4.36, 26.97], [-3.15, 7.9, 25.65], [1.44, 4.36, 23.96], [-3.16, 7.9, 22.26], [-2.01, 5.55, 20.95], [1.45, 10.25, 36.08], [0.3, 0.82, 34.76], [1.45, 10.26, 33.08], [0.3, 0.82, 31.38], [1.45, 10.26, 30.07], [0.3, 0.82, 26.97], [1.45, 10.26, 25.65], [0.29, 0.82, 23.96], [1.44, 10.25, 22.26], [2.61, 7.91, 20.95]], "relaxed_positions_A": [[-2.87, 5.89, 7.12], [-1.44, 4.42, 7.96], [-2.87, 4.42, 9.64], [-1.44, 2.95, 10.5], [-2.87, 5.9, 12.21], [-1.44, 4.42, 13.06], [-2.87, 4.42, 14.77], [-1.44, 2.95, 15.61], [2.87, 8.85, 17.36], [-1.43, 4.41, 17.96], [-2.87, 8.84, 7.12], [-1.44, 7.37, 7.96], [-2.87, 7.37, 9.64], [-1.44, 5.9, 10.5], [-2.87, 8.84, 12.21], [-1.44, 7.37, 13.06], [-2.87, 7.37, 14.77], [-1.44, 5.9, 15.61], [-2.87, 5.9, 17.36], [-1.44, 7.37, 17.96], [-0.0, 2.95, 7.12], [-4.31, 7.37, 7.96], [-0.0, 1.47, 9.64], [-4.31, 5.9, 10.5], [0.0, 2.95, 12.21], [1.44, 1.47, 13.06], [0.0, 1.47, 14.77], [-4.31, 5.89, 15.61], [-0.0, -0.0, 17.37], [1.45, 1.48, 17.97], [-0.0, 5.89, 7.12], [1.43, 4.42, 7.96], [-0.0, 4.42, 9.64], [1.43, 2.95, 10.5], [0.0, 5.9, 12.21], [1.44, 4.42, 13.06], [-0.0, 4.42, 14.77], [1.44, 2.95, 15.6], [-0.0, 2.95, 17.35], [1.44, 4.42, 17.94], [-0.0, 8.84, 7.12], [1.43, 7.37, 7.96], [-0.0, 7.37, 9.64], [1.43, 5.9, 10.5], [0.0, 8.84, 12.21], [1.44, 7.37, 13.06], [-0.0, 7.37, 14.77], [1.44, 5.9, 15.6], [0.0, 5.9, 17.35], [1.43, 7.36, 17.96], [-0.0, 11.79, 7.12], [1.43, 10.31, 7.96], [-0.0, 10.32, 9.64], [1.43, 8.84, 10.5], [0.0, 11.79, 12.21], [-4.31, 4.42, 13.06], [0.0, 10.32, 14.77], [1.44, 8.85, 15.61], [0.0, 8.84, 17.37], [-4.31, 4.42, 17.99], [2.87, 5.89, 7.12], [-1.44, 10.31, 7.96], [2.87, 4.42, 9.64], [-1.44, 8.84, 10.5], [2.87, 5.9, 12.21], [4.31, 4.42, 13.06], [2.87, 4.42, 14.77], [-1.44, 8.85, 15.61], [-2.87, 8.84, 17.35], [4.3, 4.43, 17.97], [2.87, 8.84, 7.12], [4.31, 7.37, 7.96], [2.87, 7.37, 9.64], [4.31, 5.9, 10.5], [2.87, 8.84, 12.21], [-1.44, 1.47, 13.06], [2.87, 7.37, 14.77], [4.31, 5.9, 15.61], [2.87, 5.9, 17.35], [4.31, 7.37, 17.96], [0.3, 6.71, 36.2], [-0.85, 9.07, 34.88], [0.3, 6.72, 33.19], [-0.85, 9.08, 31.5], [0.3, 6.72, 30.18], [-0.85, 9.07, 27.08], [0.29, 6.72, 25.77], [-0.85, 9.07, 24.07], [0.3, 6.72, 22.36], [1.44, 4.36, 21.05], [3.75, 5.53, 36.2], [2.59, 7.89, 34.88], [3.74, 5.54, 33.19], [2.59, 7.9, 31.5], [3.74, 5.54, 30.18], [2.59, 7.89, 27.08], [3.74, 5.54, 25.77], [2.6, 7.9, 24.06], [3.74, 5.53, 22.35], [-0.85, 9.06, 21.05], [-0.85, 3.17, 36.2], [-2.0, 5.53, 34.88], [-0.85, 3.18, 33.19], [-2.0, 5.54, 31.5], [-0.85, 3.18, 30.18], [-2.0, 5.54, 27.08], [-0.85, 3.18, 25.77], [-2.0, 5.54, 24.07], [-0.85, 3.18, 22.35], [0.29, 0.82, 21.05], [-3.15, 7.89, 36.2], [1.45, 4.35, 34.88], [-3.15, 7.89, 33.19], [1.44, 4.36, 31.5], [-3.15, 7.9, 30.18], [1.44, 4.36, 27.08], [-3.15, 7.9, 25.77], [1.44, 4.36, 24.07], [-3.16, 7.9, 22.36], [-2.0, 5.55, 21.05], [1.45, 10.25, 36.2], [0.3, 0.82, 34.88], [1.45, 10.25, 33.19], [0.3, 0.82, 31.5], [1.44, 10.25, 30.18], [0.3, 0.82, 27.08], [1.44, 10.25, 25.77], [0.29, 0.82, 24.06], [1.44, 10.25, 22.35], [2.6, 7.9, 21.05]], "largest_force_eV_per_A": 0.034}, "run_times": ["structure search with the learned potential PET-MAD and D3 (130 atoms): 159 s on 16 vCPUs (AMD EPYC).", "r²SCAN+rVV10 relaxation of a slab in our DFT code, 3 runs (50 to 130 atoms): 46 to 346 s each on 16 vCPUs (Intel Xeon).", "r²SCAN+rVV10 single point of a slab in our DFT code, 3 runs (50 to 130 atoms): 75 to 347 s each on 16 vCPUs (Intel Xeon)."]}